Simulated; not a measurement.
{"step": "SiH4* + Cl* → SiH3* + HCl*", "face": "Mo₅Si₃(110)", "about": "Part of a network of reactions for the thermal atomic layer deposition of Mo5Si3 on itself. The slab was cut from the crystal at rev-vdW-DF2's lattice (a = 9.661, c = 4.905 Å), and is 6.8 Å thick, with its lowest 39% of atoms held and Si outermost. In rev-vdW-DF2 it had the lowest surface energy of 18 endings of 3 low-index faces that aren't polar, each in its smallest cell, at chemical potentials midway between those of the film's equilibria with its two neighbouring solids. In rev-vdW-DF2's tests of this slab with Cl, CO and an adatom, a finer k-mesh than the energies' moved an energy of adsorption by up to 0.01 eV (0.7%), a wider cell (where the site was the same) by 0.010 eV (0.5%), and more held layers by 0.11 eV (5.8%), where the percentages are of those energies' mean size.", "method": "Plane-wave PAW DFT in our DFT code. rev-vdW-DF2 made the structures and vibrations, from starts that learned potentials proposed, and r²SCAN+rVV10, optB88-vdW and RPBE are single points on those structures. optB88-vdW is close kin to rev-vdW-DF2, so their agreement shows little, and RPBE has no dispersion, so it binds large fragments too weakly. A star marks what is adsorbed. Each fragment is alone in its cell on a clean face, where a film that grows is crowded and rough. Energies are electronic, with no zero-point energy unless they say so. The slab is Mo30Si24, with its lowest 21 atoms held, in a cell of 1.01 nm² by 22.5 Å, with a dipole correction. Its k-mesh is 2×2 shifted for structures and 3×3 for energies, which are extrapolated from a Gaussian smearing of 0.2 eV. Each energy had a search for lower electronic states. rev-vdW-DF2's also tested for a magnet, and the other methods have spin only where it found one. Wavenumbers are with the slab held still, so by the reduced mass the stretch of a bond to one of its atoms is too low, by up to about half where that atom is much the lighter. Reactants and products are each at their lowest found, and apart, from runs that aren't among those timed here. For a metal complex that any cycle doses, a whole silane, H2, O2, O3 and N2O, that is only among the forms in which it lands from the gas. Atoms count as bonded within 1.22 times the sum of their covalent radii plus 0.1 Å, and hollows of different stacking aren't told apart.", "search": "The learned potential PET-MAD began 36 scans and 80 guesses with the bonds half made, and refined the lowest, which it also tried at 24 other places. Another learned potential climbed from 32 copies of the lowest tops. DFT tried 2 of the lowest paths, and a lower one may exist. Moves between sites and conformers are taken to be faster than the step. One calculator jumped between all these structures, which is the likely cause of any warning on its trajectory's energy.", "known_errors": ["Against 15 barriers of small molecules on Ru, Rh, Ir and NiAl, derived from measurements (three are those of functionals that match molecular beams, one of them RPBE), the mean absolute error was 0.41 eV (46% of the mean size) in rev-vdW-DF2, 0.50 (55%) in r²SCAN+rVV10, 0.35 (39%) in optB88-vdW and 0.16 (18%) in RPBE. On average rev-vdW-DF2 put the 7 from the gas 0.56 eV (77%) too low, the 5 splittings on the surface 0.29 eV (31%) too low and the 3 recombinations 0.28 eV (22%) too high. In rev-vdW-DF2, 29 differences between them of over 0.2 eV (0.87 on average) were 58% off, and 86% had the right sign. So rev-vdW-DF2 missed our pass mark (0.2 eV and 25%, with differences under 50% off and 85% right in sign). RPBE met it. Trends between faces are barely tested. No measured case had a halogen, a precursor or a large ligand, or was on Mo or a silicide.", "A random 162 steps were searched again on PET-MAD alone, about three times as hard and from another seed. In rev-vdW-DF2 its top was over 0.1 eV lower (about 14% of a typical barrier) in 24, and that much higher in 11. Only 10 of the lower ones were converged saddles that lead to the products, and those were at most 0.5 eV lower.", "As a test of the program alone, VASP made r²SCAN+rVV10 single points on the same structures for 1099 steps of smaller fragments without spin. Its barriers differed from our DFT code's by a mean 0.004 eV (0.6% of their mean size), and by at most 0.03."], "outcome": "On the lowest proposed path DFT couldn't converge this step's saddle, so the barrier is only an estimate, which may be too high or too low. The top is no stationary point: DFT relaxed it with its reacting coordinates held where PET-MAD's path was highest, and with springs on any other bond within the adsorbate that was about to part. ", "reaction_energy_eV": {"rev-vdW-DF2": 1.19, "r²SCAN+rVV10": 1.32, "optB88-vdW": 1.15, "RPBE": 0.88, "range": "0.44 eV, 39% of their mean size (0.17 eV without RPBE)", "signs": "agree"}, "in_rev-vdW-DF2": {"apart": {"SiH4*": "Si to 2 Mo; H to 1 Mo (×2)", "Cl*": "Cl to 2 Mo", "HCl*": "no bond to the slab", "SiH3*": "Si to 2 Mo; H to 1 Mo"}, "at_the_top": {"bonds_to_the_slab_Å": {"Si1–Si(s)": [2.4], "Si1–Mo(s)": [2.48, 2.5], "H2–Mo(s)": [1.81], "H5–Mo(s)": [1.81], "Cl6–Mo(s)": [2.67, 2.68]}, "own_bonds_Å": {"Si1–H2": 1.69, "Si1–H4": 1.49, "Si1–H5": 1.7, "H3–Cl6": 1.4}, "bader_charge_e": -0.44, "bader_charges_e": {"Si1": 1.32, "H2": -0.51, "H3": 0.24, "H4": -0.61, "H5": -0.5, "Cl6": -0.37}, "work_function_eV": {"clean": 4.92, "with_it": 4.4}, "d_band_centre_of_the_bonded_atoms_when_clean_eV": -0.32, "largest_move_of_a_slab_atom_Å": 0.17, "wavenumbers_cm-1": "245i 93 99 102 190 230 314 493 512 529 597 602 1093 1144 1450 1532 1550 2133"}}, "run_times": ["a search for a fragment's poses with the learned potential PET-MAD (59 atoms): 253 s on 16 vCPUs (AMD EPYC).", "a search for a step's saddles with the learned potential PET-MAD (60 atoms): 2,537 s on 16 vCPUs (AMD EPYC).", "rev-vdW-DF2 search for a saddle and its ends in our DFT code, with the learned potential PET-MAD choosing the steps (60 atoms): 2,998 s on 16 vCPUs (Intel Xeon).", "rev-vdW-DF2 relaxation of a slab in our DFT code (54 atoms): 20 s on 16 vCPUs (AMD EPYC).", "rev-vdW-DF2 single point on a slab in our DFT code, with a search for lower electronic states, 3 runs (54 to 60 atoms): 14 to 264 s each on 16 vCPUs (AMD EPYC, Intel Xeon).", "r²SCAN+rVV10 single point on a slab in our DFT code, with a search for lower electronic states, 2 runs (54 to 60 atoms): 102 to 105 s each on 16 vCPUs (Intel Xeon).", "optB88-vdW single point on a slab in our DFT code, with a search for lower electronic states, 2 runs (54 to 60 atoms): 19 to 38 s each on 16 vCPUs (AMD EPYC).", "RPBE single point on a slab in our DFT code, with a search for lower electronic states, 2 runs (54 to 60 atoms): 16 to 65 s each on 16 vCPUs (AMD EPYC, Intel Xeon).", "searches for saddles and their ends with a learned potential, and not DFT (60 atoms): 34 s on one shared H100.", "rev-vdW-DF2 force constants of an adsorbate by finite differences in our DFT code (60 atoms): 348 s on 16 vCPUs (AMD EPYC)."]}